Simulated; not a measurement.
{"compound": "Sn(C6H12NS2)2(C4H9)2", "formula": "C20H42N2S4Sn", "g_per_mol": 557.5, "ligands_with_charges_guessed_from_their_bond_lengths": {"C6H12NS2": "CCCCN(C)C(=S)[S-], bound by 1 S", "C4H9": "[CH2-]CCC, bound by 1 C"}, "crystal": "The start is a measured structure (at 180 K, Ramasamy et al., 2013, doi:10.1021/cm301660n; COD 4001714). As it's used here, it's in C2/c and is made of molecules, with 2 C20H42N2S4Sn in a primitive cell.", "method": "Plane-wave PAW DFT in VASP 6.6.1, at 520 eV, without spin–orbit coupling. rev-vdW-DF2 relaxed the crystal, with its cell and in its starting symmetry unless a mode at Γ proved clearly unstable, and the free molecule. r²SCAN-D4, r²SCAN+rVV10 and, in all but the dearest crystals, PBE0-D4 are single points on those structures. The compound is taken to stay this crystal and to evaporate whole: melting, other crystal forms, the loss of a ligand and decomposition weren't calculated, so a value doesn't show that it can be sublimed. Each molecule is in a cube that keeps it over 9 Å from its images, with a dipole correction. The crystal's k-mesh is 3×2×1 for its energies, in a primitive cell of 7.0×11.5×17.6 Å, and repeats over at least 10.5 Å for its relaxation. PBE0's exact exchange is cut off at 7 Å in both phases. No larger or smaller molecule was tried in the vapour. Every method shares rev-vdW-DF2's harmonic vibrations. The crystal has no thermal expansion or disorder, which overstates the entropy of sublimation and the pressure. The gas is ideal, with one conformer and any mirror image. Above its melting point the real pressure is the liquid's, which is lower. The vibrations come from finite differences, of 0.015 Å in the gas and 0.015 Å in the crystal, in a cell of 414 atoms at one k-point, with Phonopy and no dipole–dipole correction. Imaginary modes count as real, and none as under 8 cm⁻¹. By our own approximation, each group that can turn has a weak further spring, so that its entropy tends to a free rotor's and doesn't grow without limit.", "known_errors": ["In a check against measurements, rev-vdW-DF2 met our marks for enthalpies and temperatures, but missed our mark for changes between like compounds. They're mostly halides, carbonyls, cyclopentadienyls and β-diketonates, with no amide or alkoxide. Some vibrations, single points and gases' shapes were redone after its first scores.", "On 69 measured crystals the enthalpy's mean error was 13% in rev-vdW-DF2, 13% in r²SCAN-D4, 19% in r²SCAN+rVV10 and 11% in PBE0-D4, with biases of +8%, +3%, +17% and +3%. Part of that is the measurements', as two of one compound differ by 13% on average, in the 39 that have several. In rev-vdW-DF2 the change between 92 like pairs was off by 14 kJ/mol (81% of its mean size), with the right sign in 40 of the 53 changes of 10 kJ/mol or more.", "On 29, the kelvins at which a measured pressure is reached were off by 8%, 12%, 8% and 12%, in that order of methods, and the pressures by a mean 1.0, 1.6, 1.0 and 1.7 powers of ten. For the 16 metal-organics, hypothetical packings included, log10 of the calculated pressure over the measured one averaged +1.2, +1.9, +0.1 and +2.4, and 9 M(acac)3's entropies of sublimation were 12 to 20% too high, which r²SCAN+rVV10's high enthalpies offset.", "Hypothetical packings were off by 24% in 25 enthalpies and 15% in 6 temperatures, in rev-vdW-DF2. The worst temperature, ZrBr4's, was off by -44%.", "A second DFT program, our DFT code, repeated 44 early crystals' static energies on the same structures. It differed by a mean 1.5% in r²SCAN+rVV10, but was always lower in rev-vdW-DF2: by 4 to 7% for compounds with carbon, and by up to 18% for halides.", "In small crystals, 680 eV (six tested) or finer grids (five) moved the static energies by 0.6% at most. Another 3 Å on the least vacuum and the mesh's least repeat (eleven) moved them by up to 0.3%, or 2% in SbI3. A larger cell for the vibrations moved six crystals' entropies by up to 1.6%, and their lowest optical modes by up to 7%, but in 39 whose first cell had forces of over 0.04 eV/Å it moved the entropy by up to 6%, and in 17 of those a low mode by 10 to 58%. ", "For a random 30 early molecules of over 35 atoms, a longer search of the gas's shapes, from another seed, gained at most 0.6 kJ/mol (0.3% of the static energy). "], "spin": {"net_unpaired_electrons": "0", "about": "No other spin of the crystal's own molecule was calculated."}, "sublimation": [{"change": "Sn(C6H12NS2)2(C4H9)2, crystal → Sn(C6H12NS2)2(C4H9)2, gas", "static_energy_kJ_per_mol": {"rev-vdW-DF2": 195.5, "r²SCAN-D4": 167.8, "r²SCAN+rVV10": 191.7, "PBE0-D4": 167.9, "range": "27.7 kJ/mol, 15% of their mean size"}, "enthalpy_at_298_K_kJ_per_mol": {"rev-vdW-DF2": 192.5, "r²SCAN-D4": 164.8, "r²SCAN+rVV10": 188.8, "PBE0-D4": 165.0, "range": "27.7 kJ/mol, 16% of their mean size"}, "entropy_at_298_K_and_1_bar_J_per_mol_K": 305, "zero_point_change_kJ_per_mol": -3.8}], "vapour_pressure_over_the_crystal": {"°C": [25, 225, 275, 325], "log10_Pa": {"r²SCAN-D4": [-8.0, 3.5, 5.1, 6.4], "r²SCAN+rVV10": [-12.1, 1.0, 2.8, 4.3], "PBE0-D4": [-8.0, 3.5, 5.1, 6.3]}, "K_at_which_it_is_133_Pa_(1_Torr)": {"rev-vdW-DF2": 539, "r²SCAN-D4": 460, "r²SCAN+rVV10": 528, "PBE0-D4": 460, "range": "79 K, 16% of their mean size"}}, "parts_of_the_first_static_energy_kJ_per_mol": {"parting_the_rigid_molecules_in_rev-vdW-DF2": 208.4, "their_relaxing_in_the_gas_in_rev-vdW-DF2": -12.9, "the_D4_term_of_r²SCAN-D4": 108.9, "the_D4_term_of_PBE0-D4": 178.7}, "in_rev-vdW-DF2": {"mean_bonds_Å": {"measured": {"Sn–S": 2.526, "Sn–C": 2.13}, "relaxed_crystal": {"Sn–S": 2.586, "Sn–C": 2.17}, "gas": {"Sn–S": 2.577, "Sn–C": 2.183}}, "crystal": {"density_g_per_cm3": 1.415, "short_contacts_between_molecules_Å": {"H···H": 2.14, "C···H": 2.72, "S···H": 2.86}, "lowest_optical_modes_at_Γ_cm-1": "18 20 25 29 34 36 37 38 39 48 50 50", "space_group": "C2/c", "hall_symbol": "-C 2yc", "cell_Å_and_degrees": [21.905, 7.036, 18.834, 90.0, 115.587, 90.0], "fractional_sites": "Sn 0.0000 0.9605 0.7500; S 0.0504 0.8343 0.9138; S 0.0278 0.2324 0.8516; N 0.5843 0.6421 0.0046; C 0.0569 0.0731 0.9306; C 0.6124 0.5111 0.0713; C 0.7580 0.0190 0.0373; C 0.3300 0.8478 0.7380; C 0.5841 0.8447 0.0243; C 0.1846 0.4518 0.9980; C 0.3305 0.0629 0.7270; C 0.6545 0.9348 0.0574; C 0.9008 0.6377 0.7415; C 0.9025 0.8535 0.7361; H 0.6390 0.5946 0.1252; H 0.6482 0.4124 0.0639; H 0.5721 0.4267 0.0766; H 0.7622 0.1599 0.0647; H 0.2805 0.5301 0.9953; H 0.7894 0.9197 0.0842; H 0.3451 0.7730 0.6966; H 0.2796 0.7959 0.7286; H 0.3664 0.8066 0.7980; H 0.5625 0.8530 0.0675; H 0.0495 0.4205 0.9710; H 0.1536 0.5516 0.9509; H 0.1816 0.3130 0.9695; H 0.3135 0.1355 0.7673; H 0.2936 0.1022 0.6667; H 0.6505 0.0773 0.0798; H 0.6896 0.8528 0.1091; H 0.9381 0.5893 0.8001; H 0.9158 0.5711 0.6982; H 0.8928 0.9246 0.7822; H 0.8664 0.9059 0.6781"}, "gas": {"Sn(C6H12NS2)2(C4H9)2": {"search": "The learned potential OrbMol-v2 relaxed 64 shaken starts, with any groups turned, and no other isomer tried. DFT relaxed the shape that it has in the crystal's start, and the potential's lowest. The second ended lower, by 4.8 kJ/mol.", "ligand_atoms_at_bonding_distance": "Sn has 2 C and 2 S", "dipole_D": 2.7, "symmetry_within_0.3_Å": {"symmetry_number": 1, "is_chiral": true}, "lowest_modes_cm-1": "16 21 21 27 34 34 40 48 52 61 67 68", "structure_Å": "Sn 0.446 0.548 0.608; S 0.688 -1.507 2.682; S 1.111 3.316 -0.187; S -0.607 -1.726 -0.002; S -0.432 1.248 -1.708; N -0.526 -3.700 1.803; N 0.414 3.568 -2.736; C -0.171 -2.421 1.538; C 0.380 2.793 -1.626; C -0.167 -4.306 3.083; C 1.084 4.865 -2.697; C -4.954 -3.566 2.244; C 3.154 1.284 -5.400; C 2.983 -2.590 -2.342; C -4.532 0.455 3.287; C -1.382 -4.501 0.922; C -0.045 3.114 -4.055; C -3.542 -3.354 1.700; C 1.999 1.616 -4.457; C 2.676 -1.209 -1.770; C -3.278 1.304 3.077; C -2.801 -4.673 1.476; C 1.117 2.749 -4.986; C 2.961 -1.115 -0.270; C -2.274 0.635 2.131; C 2.595 0.236 0.332; C -1.015 1.468 1.937; H -0.390 -5.379 3.033; H -0.731 -3.852 3.915; H 0.903 -4.156 3.283; H 0.713 5.456 -1.848; H 0.875 5.392 -3.637; H 2.174 4.751 -2.575; H -5.469 -2.608 2.408; H -4.933 -4.104 3.205; H -5.564 -4.160 1.544; H 2.783 0.970 -6.389; H 3.808 2.158 -5.552; H 3.774 0.467 -5.000; H 2.357 -3.358 -1.860; H 4.037 -2.866 -2.178; H 2.790 -2.633 -3.426; H -5.042 0.261 2.330; H -5.251 0.948 3.958; H -4.274 -0.522 3.730; H -0.902 -5.486 0.789; H -1.412 -4.009 -0.059; H -0.651 3.923 -4.497; H -0.702 2.247 -3.906; H -3.580 -2.789 0.752; H -2.966 -2.724 2.402; H 1.378 0.720 -4.288; H 2.398 1.894 -3.465; H 1.617 -0.958 -1.959; H 3.271 -0.439 -2.297; H -2.788 1.494 4.049; H -3.558 2.294 2.673; H -3.362 -5.302 0.762; H -2.768 -5.242 2.424; H 0.685 2.464 -5.962; H 1.739 3.644 -5.176; H 2.435 -1.928 0.261; H 4.041 -1.295 -0.100; H -2.009 -0.357 2.536; H -2.762 0.454 1.156; H 2.926 1.077 -0.295; H 3.006 0.369 1.344; H -0.485 1.639 2.888; H -1.222 2.441 1.467"}}}, "run_times": ["r²SCAN single point on a molecule, to choose its spin, in VASP (69 atoms): 83 s on 32 vCPUs (AMD EPYC).", "rev-vdW-DF2 relaxation of a crystal and its cell in VASP (138 atoms): 661 s on 16 vCPUs (Intel Xeon).", "rev-vdW-DF2 force constants of a crystal by finite differences in VASP, 26 runs (414 atoms): 2,278 to 5,488 s each on 32 vCPUs (AMD EPYC, Intel Xeon).", "phonons and free energies from the force constants, in Phonopy (138 atoms): 5 s on 4 vCPUs (Intel Xeon).", "single points on a crystal, up to r²SCAN+rVV10, in VASP (138 atoms): 915 s on 16 vCPUs (AMD EPYC).", "single points on a crystal, up to PBE0, in VASP (138 atoms): 8,496 s on 16 vCPUs (AMD EPYC).", "rev-vdW-DF2 single point on a molecule in its crystal's shape, in VASP (69 atoms): 209 s on 32 vCPUs (AMD EPYC).", "a search of a molecule's shapes, with the learned potential OrbMol-v2 (69 atoms): 235 s on 8 vCPUs (Intel Xeon).", "rev-vdW-DF2 relaxation of a molecule in VASP, 2 runs (69 atoms): 1,073 to 1,409 s each on 32 vCPUs (AMD EPYC).", "rev-vdW-DF2 force constants of a molecule by finite differences in VASP, 15 runs (69 atoms): 1,305 to 2,793 s each on 32 vCPUs (AMD EPYC, Intel Xeon).", "single points on a molecule, up to r²SCAN+rVV10, in VASP (69 atoms): 531 s on 32 vCPUs (AMD EPYC).", "single points on a molecule, up to PBE0, in VASP (69 atoms): 1,013 s on 32 vCPUs (AMD EPYC)."]}